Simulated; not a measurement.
{"formula": "Rb2UTe3", "space_group": "C2/m", "property": "band gap", "method": {"name": "HSE06, without phonons or spin–orbit coupling", "program": "dft", "known_error": "We have no test on such magnets, and in our tests on four magnetic dioxides of actinides HSE06 missed the measured gap by 0.3 eV on average."}, "notes": ["HSE06's band edges were sought on its k-mesh, at points where the ground state's bands lie at or near their edges, and where its own levels pointed to a narrower gap. So a place that symmetry doesn't fix is usually taken from those bands, and is only rough.", "Spin–orbit coupling, which is left out, splits a partly filled f shell, and may change this gap markedly.", "Coordinates of k are in the reciprocal axes of the conventional cell.", "The remaining notes are on the crystal's structure and ground state.", "A partly filled 5f shell has several states in r²SCAN, and a calculation can end in one that is up to 0.1 eV per atom above the lowest, with another gap and another ranking of the magnetic orders.", "The ground state's moments on uranium are the spins alone, without the orbital moments that spin–orbit coupling brings. The real moments on uranium, and their order, may be quite different, or they may vanish.", "r²SCAN+rVV10 can choose the wrong magnetic order, or give one to a crystal that really has none."], "caution": "The crystal's structure or ground state is in some doubt; see the notes after the results.", "structure": {"cell": {"a": 8.133, "b": 14.067, "c": 8.877, "beta": 107.94}, "sites": [["Rb", "2a", 0, 0, 0], ["Rb", "2d", 0, 0.5, 0.5], ["Rb", "4g", 0, 0.3491, 0], ["U", "4h", 0, 0.1683, 0.5], ["Te", "4i", 0.1943, 0, 0.7043], ["Te", "8j", 0.2396, 0.1882, 0.289]], "relaxed_in": "r²SCAN+rVV10", "starting_structure": "a calculated one from the Materials Project"}, "values": {"band_gap_eV": 1.96, "gap_type": "indirect", "valence_top_at": "Γ", "conduction_bottom_at": "zone-boundary point k = (0.5, 0.5, −0.5)", "least_direct_gap_eV": 2.01, "least_direct_gap_at": "near k = (0.61, 0, −0.53)", "band_gap_with_spin_orbit_eV": null}, "ground_state": {"method": "r²SCAN+rVV10", "program": "dft", "energy_above_hull_meV_per_atom": 6, "band_gap_eV": 0.71, "band_gap_with_spin_orbit_eV": 0.53, "magnetic_order": "antiferromagnetic", "kind_of_order_is_decided_in_this_method": false}, "notes_on_the_results": {"notes": ["HSE06 with spin–orbit coupling isn't set up here for magnets. The change that the coupling makes in r²SCAN+rVV10 would leave a gap of 1.78 eV, but what it does to this partly filled shell there needn't hold in HSE06.", "The remaining notes are on the crystal's structure and ground state.", "The crystal lies 6 meV per atom above another structure of this formula, one from the Materials Project in space group C2/m, which starts out like this one and relaxes to a lower minimum.", "The lower structure of this formula is probably the crystal itself, calculated on other k-points, so the energy above the hull may be only their error."]}, "run_times": {"this_property": ["HSE06 single point with band energies, 2 runs (12 atoms, 18 k-points, bands at 7 k-points, spin-polarised): 9.2 to 9.3 min each on 16 vCPUs (Intel Xeon).", "PBEsol+U single point, 2 runs (12 atoms, 6 k-points, spin-polarised): 27 s to 1.7 min each on 4 vCPUs (Intel Xeon).", "PBEsol+U search for the lowest filling of the orbitals (12 atoms, 6 k-points, spin-polarised, light settings): 2.0 min on 4 vCPUs (Intel Xeon).", "Together these used 5.2 vCPU-hours."]}}